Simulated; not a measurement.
{"formula": "SrReN3", "space_group": "C2/c", "property": "Bader charges", "method": {"name": "r²SCAN, with Bader's analysis of the density", "program": "our DFT code", "known_error": "In our tests on over 100 crystals, our DFT code's and VASP's mean charges of an element differed by 0.01 e in the median, and by about 0.3 e at most, in perchlorates, where our DFT code's match a calculation with all the electrons."}, "notes": ["Sites are numbered by element in the order of the structure's list, and are given only where an element's atoms differ by 0.05 e or more.", "A Bader charge is not an oxidation state: in a salt it's usually smaller, and in an alloy it also counts how the atoms share the space.", "Our own script averages the atoms' charges, and gives any maximum of the density on a bond between two like atoms of a non-metal or metalloid to those atoms.", "The values leave out spin–orbit coupling.", "The remaining notes are on the crystal's structure and ground state.", "The gap in r²SCAN is typically 20 to 30% too narrow, by our tests."], "structure": {"cell": {"a": 10.963, "b": 10.417, "c": 6.166, "beta": 106.34}, "sites": [["Sr", "4e", 0, 0.0921, 0.25], ["Sr", "4e", 0, 0.6829, 0.25], ["Re", "8f", 0.2103, 0.4136, 0.2527], ["N", "8f", 0.1242, 0.1085, 0.6663], ["N", "8f", 0.1372, 0.2679, 0.1664], ["N", "8f", 0.1547, 0.48, 0.4964]], "relaxed_in": "r²SCAN", "starting_structure": "a calculated one from the Materials Project"}, "values": {"mean_charges_e": {"Sr": 1.6, "Re": 2.3, "N": -1.3}, "charges_of_unlike_sites_e": {"N1": -1.33, "N2": -1.19, "N3": -1.39}, "mean_basin_volumes_Å3": {"Sr": 17.5, "Re": 13.4, "N": 17.9}}, "ground_state": {"method": "r²SCAN", "program": "our DFT code", "energy_above_hull_meV_per_atom": 0, "magnetic_order": "none"}, "run_times": {"this_property": ["Our DFT code, r²SCAN single point with Bader charges (20 atoms, 120 k-points): 20 s on 16 vCPUs (Intel Xeon)."]}}